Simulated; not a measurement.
{"formula": "Co3Ru", "space_group": "P6_3/mmc", "property": "magnetocrystalline anisotropy and orbital moments", "method": {"name": "r²SCAN with spin–orbit coupling, in the projected form, by second variation, summed by tetrahedra, without the spins' canting", "program": "dft", "known_error": "On 20 ferromagnetic metals in our tests, given their measured structures and orders, it had the measured easy direction for 16 and the anisotropy constant within a factor of two for 10, but another order can reverse its sign. r²SCAN has no unique form for spins that can tilt. On 60 random magnets with small cells, in the DFT code but with smearing, older PAW data and coarser k-meshes, the spin–orbit part in its multicollinear form, which we trust less, differed from the projected form's by a median of 21%, and had the other sign for 6."}, "notes": ["The anisotropy is for 0 K, and includes the dipolar energy. We haven't tested the orbital moments against measurements.", "The remaining notes are on the crystal's structure and ground state.", "r²SCAN puts the magnetic metals Cr, Fe and Co too low in energy beside many of their compounds, so one that has been made can seem unstable, most of all where that element is among its competing phases.", "r²SCAN can give a metal moments that are too large, or that the real one lacks, and can choose the wrong order."], "caution": "Some of these results are doubtful; see the notes after them.", "structure": {"cell": {"a": 5.088, "c": 4.15}, "sites": [["Co", "6h", 0.8371, 0.6742, 0.25], ["Ru", "2c", "1/3", "2/3", 0.25]], "relaxed_in": "r²SCAN", "starting_structure": "a calculated one from the Materials Project"}, "values": {"anisotropy_constant_MJ_per_m3": -0.77, "anisotropy_energy_meV_per_magnetic_atom": -0.056, "easy_plane_at_right_angles_to": "c", "direction_is_clear_of_the_k_point_error": true, "field_that_turns_it_out_of_the_plane_T": 1.2, "spin_magnetisation_T": 1.63, "orbital_moments_μB": {"spins along c": {"Co": 0.101, "Ru": 0.024}, "spins along a": {"Co": 0.107, "Ru": 0.031}}}, "ground_state": {"method": "r²SCAN", "program": "dft", "energy_above_hull_meV_per_atom": 173, "magnetic_order": "ferromagnetic"}, "notes_on_the_results": {"notes": ["Spin–orbit coupling is added to the collinear state by second variation. In r²SCAN the spin moments within atomic spheres are Co 1.94, Ru 1.08 μB. The magnetic atoms are taken to be those of Co and Ru.", "The spins lie in the plane at right angles to c. Along c they cost 0.056 meV per magnetic atom more, so K = −0.77 MJ/m³, to within about 0.17 from the k-points and how they are summed.", "In meV per magnetic atom, the energy along a less that along c is made of −0.0314 from spin–orbit coupling in second variation with smearing, −0.0250 from removing the smearing and +0.0008 from the dipolar fields between the atoms (without a sample's shape). Half the change in each element's spin–orbit energy is Co −0.1182, Ru +0.0879. That splits what two elements cause together equally between them, and would add up to the first part if second order were exact. The shares leave out what removing the smearing adds, so they are at best a rough guide to which element causes the anisotropy.", "Orbital moments are means over a site's atoms, projected on orthogonalised (Löwdin) atomic orbitals, in second variation, and positive where parallel to the atom's spin.", "As a magnet it has no easy axis, and so no magnetic hardness.", "The elements' parts nearly cancel, so second variation may be far off a self-consistent result.", "The dipolar part is summed over the spin density of the run without spin–orbit coupling. It leaves out each atom's field on itself, taking an atom to be all the points that lie nearest to it.", "In its projected form, r²SCAN sees the spin density only along the direction that is being tested, so a tilt of the spins away from that direction has no exchange field. Symmetry lets the spins cant when they lie along some of these directions. The projected form leaves out the energy of that canting, which can exceed the whole anisotropy, and reverse its sign.", "The finest k-mesh has 15,552 points. The directions' energies are summed on it by tetrahedra, which have no smearing but converge more slowly with the k-mesh. The density, the spin and orbital moments and the elements' shares have a Gaussian smearing of 0.1 eV. The PAW data and the cutoff, of 561 eV, are the defaults of the DFT code.", "The remaining notes are on the crystal's structure and ground state.", "Another structure of this formula, one built by analogy with a form of RuIr₃, in space group I4/mmm, lies 34 meV per atom below the crystal.", "The ground state leaves out spin–orbit coupling, which is strong on Ru, and can change or remove the moments, and with them the order and any gap."]}, "run_times": {"this_property": ["r²SCAN single point (8 atoms, 576 k-points, spin-polarised): 11 s on 4 vCPUs (Intel Xeon).", "NumPy and SciPy, dipolar sum over the spin density: 2 s on 4 vCPUs (Intel Xeon).", "r²SCAN single point with force-theorem magnetic anisotropy, continued from the converged state, 2 runs (8 atoms, 576 k-points, spin-polarised): 2.2 min (4,608-point k-mesh for the non-self-consistent bands) and 4.3 min (15,552-point k-mesh for the non-self-consistent bands) on 4 vCPUs (Intel Xeon).", "Together these used 27 vCPU-minutes."]}}